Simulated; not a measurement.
{"formula": "KAc2Cl7", "space_group": "R-3m", "property": "band gap", "method": {"name": "HSE06, without phonons or spin–orbit coupling, but for the values that name the coupling", "program": "dft"}, "notes": ["HSE06's band edges were sought on its k-mesh, at points where the ground state's bands lie at or near their edges, and where its own levels pointed to a narrower gap. So a place that symmetry doesn't fix is usually taken from those bands, and is only rough.", "The change that spin–orbit coupling makes to the gap is from HSE06 made self-consistent with it.", "Coordinates of k are in the reciprocal axes of the conventional cell."], "values": {"band_gap_eV": 6.37, "gap_type": "indirect, but nearly direct", "valence_top_at": "near k = (0.31, 0.31, 0)", "conduction_bottom_at": "zone-boundary point k = (0, 0.5, 1)", "least_direct_gap_eV": 6.38, "least_direct_gap_at": "zone-boundary point k = (0, 0.5, 1)", "band_gap_with_spin_orbit_eV": 6.37, "least_direct_gap_with_spin_orbit_eV": 6.38}, "structure": {"cell": {"a": 5.097, "c": 41.97}, "sites": [["K", "3a", 0, 0, 0], ["Ac", "6c", 0, 0, 0.431], ["Cl", "3b", 0, 0, 0.5], ["Cl", "6c", 0, 0, 0.0789], ["Cl", "6c", 0, 0, 0.2173], ["Cl", "6c", 0, 0, 0.3633]], "relaxed_in": "r²SCAN+rVV10", "starting_structure": "a calculated one from the Alexandria database"}, "ground_state": {"method": "r²SCAN+rVV10", "program": "dft", "energy_above_hull_meV_per_atom": 93, "band_gap_eV": 5.51, "band_gap_with_spin_orbit_eV": 5.51, "magnetic_order": "none"}, "notes_on_the_results": {"notes": ["The remaining notes are on the crystal's structure and ground state.", "Another structure of this formula, one built by analogy with a form of KSm₂Cl₇, in space group P2_1/c, lies 32 meV per atom below the crystal."], "on_the_method": {"known_error": "In our tests on 19 halides to which it gave over 6 eV, HSE06 was 2 eV narrower than the measured gap on average."}}, "run_times": {"this_property": ["HSE06 single point with band energies, 2 runs (10 atoms, 16 k-points): 15 s (bands at 3 k-points) and 17 s (bands at 1 k-point) on 16 vCPUs (Intel Xeon).", "HSE06+SOC single point with band energies (10 atoms, 16 k-points, bands at 1 k-point): 3.4 min on 32 vCPUs (Intel Xeon).", "Together these used 2.0 vCPU-hours."]}}